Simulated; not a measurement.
{"formula": "SrNi5Ge3", "space_group": "Cmcm", "property": "relaxed structure and formation energy", "method": {"name": "r²SCAN", "program": "dft", "known_error": "On alloys and other crystals with few anions or none in our tests, it missed measured formation enthalpies by 0.05 eV per atom and volumes by 1.5% on average. Its competing phases and elements may have used any of our builds. Put on one zero, their energies agreed within 0.13 meV per atom in nine of ten, but about one magnetic run in fifty ended in another state."}, "notes": ["A learned potential took the relaxation's first steps, and DFT finished it. No distortion of lower symmetry was looked for, except any that an order of spins or orbitals brings, so the crystal may be unstable against one.", "The hull is built from a list of measured and predicted phases of these elements, in the same method. Most of those were relaxed by a learned potential and then loosely by DFT, which in a few left the potential's cell as it was.", "In our tests the cohesive energies of 22 transition metals missed by 0.4 eV per atom on average, and a compound carries its elements' errors in proportion.", "The states at the Fermi level are averaged over about 0.1 eV.", "A label such as Ni1 counts that element's sites, in the structure's order.", "The formation energy is relative to fcc Sr (ferromagnetic in r²SCAN, unlike the real metal; the moments lower that metal by about 8 meV per Sr atom), ferromagnetic fcc Ni and diamond Ge.", "Our list of phases has no other structure of this formula, so none was compared."], "values": {"formation_energy_eV_per_atom": -0.428, "energy_above_hull_meV_per_atom": 0, "cohesive_energy_eV_per_atom": 4.51, "band_gap_eV": 0.0, "states_at_fermi_level_per_eV_per_atom": 0.48, "unenhanced_sommerfeld_coefficient_mJ_per_K2_per_mol_of_atoms": 1.12, "density_g_per_cm3": 7.39, "volume_Å3_per_atom": 14.96, "magnetic_order": "none", "dimensions_of_bonding": 3, "is_polar": false, "nearest_neighbours_Å": {"Ni–Ge": 2.29, "Sr–Ge": 3.17}, "neighbours": {"Sr": "7 Ge (4 at 3.17, 1 at 3.30 and 2 at 3.33 Å), 14 Ni at 3.36 to 3.73 Å and 2 Sr at 3.76 Å", "Ni1": "4 Ge at 2.42 Å and 6 Ni (2 at 2.44 and 4 at 2.61 Å)", "Ni2": "4 Ge (1 at 2.29, 2 at 2.42 and 1 at 2.44 Å), 5 Ni (1 at 2.44, 2 at 2.70 and 2 at 2.79 Å) and 2 Sr at 3.36 Å", "Ni3": "4 Ge (1 at 2.33, 2 at 2.36 and 1 at 2.40 Å), 5 Ni (1 at 2.53, 2 at 2.61 and 2 at 2.70 Å) and 2 Sr at 3.48 Å", "Ge1": "6 Ni (4 at 2.36 and 2 at 2.44 Å) and 3 Sr (1 at 3.30 and 2 at 3.33 Å) [2 more Ni at 3.22 Å]", "Ge2": "7 Ni at 2.29 to 2.42 Å, 1 Ge at 3.06 Å and 2 Sr at 3.17 Å"}, "lowest_mixture_of_other_formulas": [{"formula": "SrNi2Ge2", "space_group": "I4/mmm", "share_of_atoms": 0.556, "formation_energy_eV_per_atom": -0.521, "structure_is_from": "the Materials Project"}, {"formula": "Ni3Ge", "space_group": "Pm-3m", "share_of_atoms": 0.444, "formation_energy_eV_per_atom": -0.244, "structure_is_from": "the Materials Project"}], "energy_above_that_mixture_meV_per_atom": -30}, "structure": {"cell": {"a": 3.762, "b": 12.085, "c": 11.847}, "sites": [["Sr", "4c", 0, 0.1674, 0.25], ["Ni", "4a", 0, 0, 0], ["Ni", "8f", 0, 0.1921, 0.5641], ["Ni", "8f", 0, 0.4485, 0.1431], ["Ge", "4c", 0, 0.8947, 0.25], ["Ge", "8f", 0, 0.38, 0.5406]], "relaxed_in": "r²SCAN", "before_relaxation": {"source": "a calculated one from the Alexandria database", "space_group": "Cmcm", "cell": {"a": 3.802, "b": 12.218, "c": 11.948}, "sites": [["Sr", "4c", 0, 0.1676, 0.25], ["Ni", "4a", 0, 0, 0], ["Ni", "8f", 0, 0.1923, 0.5644], ["Ni", "8f", 0, 0.4483, 0.1432], ["Ge", "4c", 0, 0.8948, 0.25], ["Ge", "8f", 0, 0.3799, 0.5414]]}}, "notes_on_the_results": {"notes": ["The relaxed crystal is itself among the listed phases, one from Alexandria.", "No lower state came from starting with parallel spins."]}, "run_times": {"relaxation_and_ground_state": ["The learned potential PET-OMat, first guess at the structure, which DFT may not use (18 atoms): 8 s on 4 vCPUs (AMD EPYC).", "r²SCAN single point, 2 runs (18 atoms): 23 s (180 k-points, light settings) and 34 s (40 k-points, spin-polarised) on 4 vCPUs.", "r²SCAN single point, 3 runs (18 atoms): from 14 s (324 k-points) to 38 s (180 k-points, spin-polarised, light settings) on 16 vCPUs, summing to 68 s.", "r²SCAN relaxation (18 atoms, 180 k-points, 5 steps): 30 s on 16 vCPUs (Intel Xeon).", "r²SCAN single point with band energies (18 atoms, 192 k-points, bands at 147 k-points): 27 s on 16 vCPUs (AMD EPYC).", "Together these used 38 vCPU-minutes."]}}